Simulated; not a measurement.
{"formula": "CaFeB4", "space_group": "Cmmm", "property": "plasma frequency and Fermi velocity", "method": {"name": "r²SCAN", "program": "The DFT code and BoltzTraP2 26.3.1", "known_error": "In our tests on 28 metals, its plasma frequencies missed the measured ones by 13% in the median and were mostly too high, most of all in the magnets Fe and FeSn, at 1.7 and 2.6 times the measured."}, "notes": ["BoltzTraP2 interpolated the bands from 1086 irreducible k-points. The sums over the Fermi surface are at 300 K, without spin–orbit coupling. The plasma frequency is Drude's, unscreened. All electrons are taken to have one mean free path λ, which isn't calculated. Correlations that make electrons heavier are left out.", "These are the figures of the magnetic order that is given, and can change much with that order.", "The remaining notes are on the crystal's structure and ground state.", "r²SCAN puts the magnetic metals Cr, Fe and Co too low in energy beside many of their compounds, so one that has been made can seem unstable, most of all where that element is among its competing phases.", "r²SCAN can give a metal moments that are too large, or that the real one lacks, and can choose the wrong order."], "caution": "Some of these results are doubtful; see the notes after them.", "values": {"plasma_frequency_eV": 0.63, "rms_fermi_velocity_1e5_m_per_s": 2.14, "resistivity_times_mean_free_path_1e-16_ohm_m2": 328, "lowest_plasma_frequency_eV": 0.39, "highest_plasma_frequency_eV": 0.79, "resistivity_times_mean_free_path_along_best_axis_1e-16_ohm_m2": 215, "resistivity_times_mean_free_path_along_worst_axis_1e-16_ohm_m2": 540}, "structure": {"cell": {"a": 7.267, "b": 9.352, "c": 3.326}, "sites": [["Ca", "4i", 0, 0.1982, 0], ["Fe", "4g", 0.3349, 0, 0], ["B", "4h", 0.1346, 0, 0.5], ["B", "4j", 0, 0.4094, 0.5], ["B", "8q", 0.2213, 0.3449, 0.5]], "relaxed_in": "r²SCAN", "starting_structure": "a calculated one, made by putting other elements into a structure from the Materials Project or the Crystallography Open Database and relaxing it with the learned potential PET-OMat"}, "ground_state": {"method": "r²SCAN", "program": "dft", "energy_above_hull_meV_per_atom": 51, "magnetic_order": "antiferromagnetic"}, "notes_on_the_results": {"notes": ["The plasma frequency is 0.79 eV along b, 0.63 along a and 0.39 along c, with a root mean square of 0.63. On their own k-mesh, these sums have 0.031 states per eV and atom at the Fermi level.", "The resistivity times λ is 215 × 10⁻¹⁶ Ω m² along b, 378 along a and 540 along c, with a harmonic mean of 328.", "In this method it has few carriers, whose number rests on a slight overlap of the bands, so these figures are only rough."]}, "run_times": {"this_property": ["r²SCAN single point with band energies, 8 runs (24 atoms, 392 k-points, spin-polarised): from 27 s (bands at 72 k-points) to 56 s (bands at 320 k-points) on 16 vCPUs (AMD EPYC), summing to 6.4 min.", "BoltzTraP2, band interpolation and Boltzmann transport, 4 runs (24 atoms, 10 bands): from 3 s (72 irreducible k-points) to 7 s (1,086 irreducible k-points) on 4 vCPUs (AMD EPYC), summing to 17 s.", "Together these used 1.7 vCPU-hours."]}}